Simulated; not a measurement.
{"formula": "Mg3PuZr2N6", "space_group": "C2/m", "property": "refractive index and optical absorption", "method": {"name": "r²SCAN by independent particles, moved to HSE06's gap, without excitons, local fields, phonons or spin–orbit coupling", "program": "dft", "known_error": "We have no test on magnets, and in our tests on 54 other crystals with direct gaps over 1.2 eV, it missed the refractive index measured below the gap by 3% on average."}, "notes": ["Spin–orbit coupling, which is left out, splits a partly filled f shell, and may change the gap and this spectrum markedly.", "The onsets share the error of HSE06's gap. We have no test on such magnets, and in our tests on four magnetic dioxides of actinides HSE06 missed the measured gap by 0.3 eV on average.", "Coordinates of k are in the reciprocal axes of the conventional cell.", "The remaining notes are on the crystal's structure and ground state.", "A partly filled 5f shell has several states in r²SCAN, and a calculation can end in one that is up to 0.1 eV per atom above the lowest, with another gap and another ranking of the magnetic orders.", "r²SCAN puts the filled 5f levels of plutonium too high and the empty ones too low, so the real gap may be much wider than r²SCAN's.", "r²SCAN can choose the wrong magnetic order, or give one to a crystal that really has none."], "caution": "Some of these results are doubtful; see the notes after them.", "structure": {"cell": {"a": 14.077, "b": 3.259, "c": 6.398, "beta": 101.1}, "sites": [["Mg", "2a", 0, 0, 0], ["Mg", "4i", 0.3286, 0, 0.6646], ["Pu", "2c", 0, 0, 0.5], ["Zr", "4i", 0.3315, 0, 0.1606], ["N", "4i", 0.1678, 0, 0.5969], ["N", "4i", 0.171, 0, 0.0799], ["N", "4i", 0.4942, 0, 0.2443]], "relaxed_in": "r²SCAN", "starting_structure": "a calculated one from the Alexandria database"}, "values": {"refractive_index_at_long_wavelengths": 2.85, "electronic_permittivity": 8.11, "refractive_index_at_589_nm": 3.3, "refractive_index_at_589_nm_by_polarisation": {"at 38° from c": 2.76, "at 49° from a": 3.45, "along b": 3.68}, "birefringence_at_long_wavelengths": 0.52, "birefringence_at_589_nm": 0.925, "abbe_number": null, "onset_of_direct_absorption_at_1_per_μm_eV": 1.81, "onset_above_band_gap_eV": 0.06, "onset_of_direct_absorption_at_10_per_μm_eV": 2.02, "direct_absorption_at_589_nm_per_μm": 15, "efficiency_of_an_ideal_solar_cell_0.5_μm_thick_by_direct_absorption_percent": 25.8}, "ground_state": {"method": "r²SCAN", "program": "dft", "energy_above_hull_meV_per_atom": 29, "magnetic_order": "ferromagnetic"}, "notes_on_the_results": {"notes": ["Every transition is moved up by 1.02 eV, which makes the least direct gap 1.81 eV, as in HSE06. The band gap in HSE06 is 1.75 eV, and without phonons nothing is absorbed between the two.", "The transition across r²SCAN's least direct gap, at a point near k = (0.36, 0.43, 0.14), is weak: its Kane energy 2|p|²/m is 0.45 eV, as a mean over polarisations. The first transition at that point whose mean Kane energy is 1 eV or more lies 2.38 eV higher.", "Some polarisation reaches 1 per μm at 1.81 eV, and at 2.04 eV all of them do, a spread of 0.23 eV. The first polarisation lies at 48° from c and the last at 37° from a, 90° apart.", "Up to 9 eV, the mean ε₂, smoothed by 0.1 eV, has peaks of 4.6 at 2.3 eV and 7.9 at 4.3 eV.", "Light of 589 nm lies above the direct gap, so the index there is the real part of a complex one, which we haven't tested and which can change fast with the wavelength. The mean index doesn't rise from 656 nm to 486, where it is 3.46 and 2.80, so it has no Abbe number.", "Sunlight (AM1.5G) offers 21.0 mA/cm² above the band gap of 1.75 eV, of which a film 500 nm thick on a mirror, with no reflection at its front, absorbs 19.3 by direct transitions. With only the radiative loss of a perfect absorber with that gap, a film's efficiency would be 25.8%. That is as uncertain as the absorption near the edge.", "The shift exceeds the gap that it corrects, so the strength of the absorption near the edge is uncertain. Where that absorption is strong, the index is uncertain too, even at long wavelengths. In a magnet one shift for all transitions is crude, and those within an ion's own shell, which colour many such crystals, are missing. With Pu, spin–orbit coupling could lower the edge by anything from almost nothing to about 1.2 eV, and no value from this spectrum is corrected for that. If p, d or f levels of Pu form a band edge, spin–orbit coupling mixes them, which can brighten a weak or forbidden transition, though not one that parity forbids, and can shrink the spread between polarisations. r²SCAN misplaces the f levels of Pu, so the transitions from or to them are unreliable.", "The remaining notes are on the crystal's structure and ground state.", "The ground state's moments on plutonium are the spins alone, without the orbital moments that spin–orbit coupling brings. The real moments on plutonium, and their order, may be quite different, or they may vanish."]}, "run_times": {"this_property": ["HSE06 single point with band energies, 2 runs (12 atoms, 64 k-points, bands at 7 k-points, spin-polarised): 7.6 to 8.3 min each on 16 vCPUs (Intel Xeon).", "PBEsol+U single point, 2 runs (12 atoms, 25 k-points, spin-polarised): 7 to 9 s each on 4 vCPUs (Intel Xeon).", "PBEsol+U search for the lowest filling of the orbitals (12 atoms, 25 k-points, spin-polarised, light settings): 82 s on 4 vCPUs (Intel Xeon).", "r²SCAN single point with independent-particle optics, 2 runs (12 atoms, 288 k-points, spin-polarised): 49 s (1 k-point for the optics, 38 empty bands) and 6.5 min (56 empty bands, k·p interpolation between the k-points) on 16 vCPUs (Intel Xeon).", "Together these used 6.3 vCPU-hours."]}}